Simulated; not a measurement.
{"formula": "Sc6CuC4", "space_group": "Cmcm", "property": "optical response and colour of a metal", "method": {"name": "r²SCAN", "program": "dft", "known_error": "In our tests on 21 metals, its reflectance near 633 nm missed the measured one by 4 percentage points in the median, but by 19 to 28 in copper, TiN and AuAl₂, and in an earlier test by 38 in VN."}, "notes": ["The spectrum is that of independent particles, without local fields or spin–orbit coupling. The free electrons' damping isn't calculated, but taken as 0.1 eV. The transitions between bands are smeared by 0.1 eV, and their lifetimes, which would smooth peaks and dips, are left out.", "A reflectance is a flat surface's at normal incidence, and the colour is that of its mirror reflection in daylight. They and ε are means over polarisations. The film is free-standing and has that mean ε, and the sunlight is AM1.5G. The sphere is far smaller than the wavelength, and a value for a range is a mean over photon energy.", "The lowest plasmon is taken as the first energy at which ε₁ rises through zero with an ε₂ under 2, or under 5 if that zero is sharp. The strongest peak of energy loss can lie far higher. Over 8 eV ε₁ often grazes zero, so the plasmon can be many eV wide, and another zero could have counted. Its energy hasn't been tested against measurement."], "structure": {"cell": {"a": 3.428, "b": 11.058, "c": 17.417}, "sites": [["Sc", "4a", 0, 0, 0], ["Sc", "4c", 0, 0.1755, 0.25], ["Sc", "8f", 0, 0.2697, 0.5754], ["Sc", "8f", 0, 0.47, 0.1464], ["Cu", "4c", 0, 0.8688, 0.25], ["C", "8f", 0, 0.0946, 0.1342], ["C", "8f", 0, 0.363, 0.0413]], "relaxed_in": "r²SCAN", "starting_structure": "a calculated one from the Alexandria database"}, "values": {"unscreened_plasma_energy_of_free_electrons_eV": 1.9, "least_unscreened_plasma_energy_over_polarisations_eV": 0.82, "polarisation_of_plasmon_and_onset": "along a", "lowest_plasmon_eV": 12.11, "interband_onset_eV": null, "reflectance_percent": {"450 nm": 41, "550 nm": 45, "633 nm": 44, "650 nm": 44}, "permittivity_at_633_nm": {"ε1": 6.6, "ε2": 15}, "interband_ε2": {"0.5 eV": 11, "0.75 eV": 18, "1 eV": 21, "1.25 eV": 18, "1.5 eV": 15, "2 eV": 15, "3 eV": 9.5, "5 eV": 7.5}, "colour_CIELAB": {"L*": 73, "a*": -3, "b*": 3, "C*": 4}, "sunlight_absorbed_by_an_opaque_piece_percent": 54, "daylight_through_a_10_nm_film_percent": 29, "width_of_hyperbolic_range_eV": 0.08, "absorption_of_a_small_sphere_in_water_um2_per_um3": {"400 to 700 nm": 18, "700 to 1350 nm": 5.6}, "mean_interband_ε2_from_800_to_2500_nm": 17}, "ground_state": {"method": "r²SCAN", "program": "dft", "energy_above_hull_meV_per_atom": 109, "magnetic_order": "none"}, "notes_on_the_results": {"notes": ["The free electrons' plasma energy is 1.90 eV (3.0 along a, 1.0 along b and 0.8 along c). The plasmon is given for light polarised along a, where the crystal conducts best. That polarisation's ε₁ first rises through zero at 0.54 eV, but with an ε₂ of 20 that is too damped to count as a plasmon. The lowest zero that is sharp, or has little loss, is the plasmon at 12.11 eV.", "Up to 8 eV, the mean ε₂ of the transitions between bands has a local peak of 21 at 1.0 eV. For light polarised along a, the ε₂ of the transitions between bands is already over 1 at 0.3 eV, the lowest energy that is looked at, so no onset is given. A clear window, in which it stays under 1 just above the plasmon, is looked for only where the plasmon lies under 5 eV.", "At 633 nm, depending on the polarisation, it reflects 43% along a, 44% along b and 46% along c, a contrast of 4 points by the unrounded values.", "The absorption of a small sphere of it in water has no strong, clear peak between 0.5 and 5 eV, but rises to 51 μm² per μm³ by 5 eV. The sphere's plasmon needs ε₁ near −3.5 and a small ε₂.", "From 0.33 eV to 0.41 eV the crystal is hyperbolic: ε₁ is negative for one polarisation and positive for another, and in both larger in size than ε₂. The loss matters least at 0.37 eV, where ε is −32 + 23i along a, 8.8 + 26i along b and 15 + 11i along c. Its lower end is set by the positive ε₁, and just beyond it ε is 15 + 15i along c. Its upper end is set by the negative ε₁, and just beyond it ε is −18 + 20i along a."]}, "run_times": {"this_property": ["r²SCAN single point with independent-particle optics (22 atoms, 216 k-points, 108-point k-mesh for the optics, 262 bands, k·p interpolation between the k-points): 3.0 min on 16 vCPUs (Intel Xeon)."]}}